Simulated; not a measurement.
{"formula": "La2Rh3PdP4", "space_group": "P-4m2", "property": "Bader charges", "method": {"name": "r²SCAN, with Bader's analysis of the density", "program": "our DFT code", "known_error": "In our tests on over 100 crystals, our DFT code's and VASP's mean charges of an element differed by 0.01 e in the median, and by about 0.3 e at most, in perchlorates, where our DFT code's match a calculation with all the electrons."}, "notes": ["Sites are numbered by element in the order of the structure's list, and are given only where an element's atoms differ by 0.05 e or more.", "A Bader charge is not an oxidation state: in a salt it's usually smaller, and in an alloy it also counts how the atoms share the space.", "Our own script averages the atoms' charges, and gives any maximum of the density on a bond between two like atoms of a non-metal or metalloid to those atoms.", "Electrons between the atoms, as in an electride, count as an atom's unless the density has a maximum there."], "caution": "The crystal's structure or ground state is in some doubt; see the notes after the results.", "structure": {"cell": {"a": 4.252, "c": 9.529}, "sites": [["La", "2g", 0, 0.5, 0.2573], ["Rh", "1a", 0, 0, 0], ["Rh", "2g", 0, 0.5, 0.6074], ["Pd", "1b", 0.5, 0.5, 0], ["P", "1c", 0.5, 0.5, 0.5], ["P", "1d", 0, 0, 0.5], ["P", "2g", 0, 0.5, 0.8617]], "relaxed_in": "r²SCAN", "starting_structure": "a calculated one from the Alexandria database"}, "values": {"mean_charges_e": {"La": 1.61, "Rh": -0.37, "Pd": -0.26, "P": -0.46}, "charges_of_unlike_sites_e": {"Rh1": -0.29, "Rh2": -0.4, "P1": -0.36, "P2": -0.36, "P3": -0.57}, "mean_basin_volumes_Å3": {"La": 19.7, "Rh": 16.9, "Pd": 17.1, "P": 16.3}}, "ground_state": {"method": "r²SCAN", "program": "our DFT code", "energy_above_hull_meV_per_atom": 21, "magnetic_order": "ferromagnetic", "kind_of_order_is_decided_in_this_method": false}, "notes_on_the_results": {"notes": ["The remaining notes are on the crystal's structure and ground state.", "The magnetic order is undecided, since the lowest states are too close to rank with confidence. DFT often gives a metal weak moments that the real one lacks, so this one's may not be real."]}, "run_times": {"this_property": ["Our DFT code, r²SCAN single point with Bader charges (10 atoms, 512 k-points, spin-polarised): 2.2 min on 4 vCPUs (AMD EPYC)."]}}